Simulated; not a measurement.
{"formula": "W2Se3S", "space_group": "P-6m2", "property": "point defect", "of": {"defect": "Se vacancy", "site": ["Se", "2g", 0, 0, 0.1897]}, "method": {"name": "r²SCAN+rVV10 supercell at one k-point, searched from several starting structures in PBEsol, corrected for its size, and set against HSE06's band edges", "program": "VASP 6.6.1, with our DFT code for the band edges and the permittivity, and pydefect 0.10.1 for the correction", "known_error": "Seven anion vacancies' levels were 0.6 eV from measured ones on average; formation energies were 0.5 eV off for Schottky and Frenkel pairs, nearly all in halides, and a like calculation of neutral oxygen vacancies was 0.8 eV off."}, "caution": "Some of these results are doubtful; see the notes after them.", "values": {"host_band_gap_eV": 0.92, "stable_charges": [0], "transition_levels": [], "formation_energy_with_fermi_level_at_valence_band_top_eV": {"0": 2.06, "-1": 3.25, "-2": 4.4}, "formation_energy_with_fermi_level_in_mid_gap_eV": 2.06, "growth_for_these_energies": {"favours_the_defect": "most", "chemical_potentials_from_elements_at_0_K_eV": {"Se": -0.92}, "in_equilibrium_with": ["the phases into which the crystal would decompose, in its place", "elemental W", "solid WS₂ from the Materials Project"]}, "opposite_growth": {"chemical_potentials_from_elements_at_0_K_eV": {"Se": 0.0}, "in_equilibrium_with": ["the phases into which the crystal would decompose, in its place", "elemental Se"], "adds_to_formation_energy_eV": 0.92}}, "structure": {"cell": {"a": 3.265, "c": 25.983}, "sites": [["W", "1a", 0, 0, 0], ["W", "1b", 0, 0, 0.5], ["W", "2h", "1/3", "2/3", 0.2543], ["Se", "2g", 0, 0, 0.1897], ["Se", "2g", 0, 0, 0.3188], ["Se", "2h", "1/3", "2/3", 0.0646], ["S", "2h", "1/3", "2/3", 0.441]], "relaxed_in": "r²SCAN+rVV10", "starting_structure": "a calculated one from the Alexandria database"}, "ground_state": {"method": "r²SCAN+rVV10", "program": "our DFT code", "energy_above_hull_meV_per_atom": 10, "magnetic_order": "none"}, "notes_on_the_results": {"notes": ["Charges from +2 to −2 were calculated, in a supercell of 108 atoms whose images lie 9.8 Å apart. There, at one mean-value k-point, away from Γ, VASP relaxed eleven defect structures with PBEsol, and then, with r²SCAN+rVV10, the best at each charge that the defect held. A relaxation stops, often at its first step in the second functional, once it is predicted to gain under 4 meV more in the first or 8 meV in the second, and that gain is counted. One that runs out of steps may have up to 50 meV left. The size correction (after Kumagai and Oba) uses a static permittivity taken as 6.2 to 14.4 by axis. In our DFT code's perturbation theory with r²SCAN a polar vibration is too near zero in frequency to fix the permittivity, and that vibration is taken as real and very soft. Of three sites it is on the one that is lowest at a charge of +2, by 0.01 and 0.03 eV in PBEsol. Its other charges were started only there, and on another site its levels may differ.", "Aligned by the mean electrostatic potential, HSE06's valence-band top lies 0.20 eV below r²SCAN+rVV10's, and its conduction-band bottom 0.09 eV above r²SCAN+rVV10's, whose gap is 0.64 eV with the supercell's settings. These values leave out spin–orbit coupling, which narrows the ground state's gap by 0.07 eV. Unless it is said below, a deep level stays put while those edges move, so its depth changes by that edge's shift.", "The defect is neutral at every Fermi level, with no level in the gap. No negative state was found to be stable in the gap (though the crossing (0/−1) lies only 0.28 eV inside the conduction band).", "At a charge of 0, its 3 nearest W (at first 2.52 Å away) move about 0.05 Å inwards.", "These energies put the crystal 10 meV per atom above its competing phases of other formulas, which is within the functional's error, so it is taken as level with them, which narrows the chemical potentials' range or fixes them.", "At a charge of −2, where it isn't stable, the last carriers may be the band's own, which only so small a cell holds near the defect.", "The remaining notes are on the crystal's structure and ground state.", "At its size, the gap in r²SCAN+rVV10 is typically 20 to 40% too narrow, by our tests, and can be under half the real one."]}, "run_times": {"this_property": ["Our DFT code, r²SCAN single point, 2 runs (12 atoms): 10 s (49 k-points) and 23 s (288 k-points) on 4 vCPUs (AMD EPYC).", "Our DFT code, r²SCAN single point with band energies (12 atoms, 200 k-points, bands at 79 k-points): 15 s on 16 vCPUs (AMD EPYC).", "Our DFT code, r²SCAN single point with band energies, 2 runs (12 atoms): 16 s (200 k-points, bands at 25 k-points) and 19 s (162 k-points, bands at 4 k-points) on 4 vCPUs (AMD EPYC).", "Our DFT code, HSE06 single point with band energies (12 atoms, 128 k-points, bands at 2 k-points): 1.8 min on 16 vCPUs (AMD EPYC).", "Our DFT code, HSE06 single point (12 atoms, 128 k-points): 78 s on 16 vCPUs (AMD EPYC).", "Our DFT code, r²SCAN DFPT Γ-point phonons, permittivity and Born charges with their ground state (12 atoms, 288 k-points, 288-point k-mesh for the density and further k-points of its own for the field's response): 2.3 min on 16 vCPUs (AMD EPYC).", "pydefect, finite-size charge corrections, 11 runs: 2 to 3 s each on 4 vCPUs (AMD EPYC), summing to 28 s.", "Its runs, timed or not, include those on the perfect crystal, and any on an element, but not those behind its hull of competing phases."]}}